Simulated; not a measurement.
{"formula": "CaSb2Te4", "space_group": "R-3m", "property": "spin–orbit splittings at the band edges", "method": {"name": "r²SCAN with spin–orbit coupling", "program": "dft", "known_error": "In our tests on 11 semiconductors with no atom heavier than tellurium, r²SCAN's split-off energies were typically 5% under the measured ones (in Carrier and Wei, arXiv:cond-mat/0403409), while its gaps are usually too narrow, and its spin splittings have had only one test against measurement (Sakano et al., arXiv:1205.3005)."}, "notes": ["The bands, and so the gap, were made self-consistent with spin–orbit coupling, with no atom moved.", "The crystal has an inversion, which with time reversal keeps every level twofold, so no band's spins are split.", "The remaining notes are on the crystal's structure and ground state.", "The ground state's two gaps alone don't show whether spin–orbit coupling has inverted the bands.", "Without spin–orbit coupling, a narrow gap in r²SCAN+rVV10 of a compound of Sb, Te, Hg or Tl can be too wide as well as too narrow.", "With spin–orbit coupling a gap in r²SCAN+rVV10 is usually too narrow, unless the bands are inverted, so it needn't be nearer the real one than the gap without."], "caution": "Some of these results are doubtful; see the notes after them.", "values": {"r²SCAN_gap_without_the_coupling_eV": 0.69, "r²SCAN_gap_with_the_coupling_eV": 0.35, "valence_top_at": "Γ", "conduction_bottom_at": "Γ", "valence_spin_splitting_meV": 0, "valence_spin_splitting_coefficient_α_eV_Å": 0, "conduction_spin_splitting_meV": 0, "conduction_spin_splitting_coefficient_α_eV_Å": 0}, "structure": {"cell": {"a": 4.341, "c": 42.361}, "sites": [["Ca", "3a", 0, 0, 0], ["Sb", "6c", 0, 0, 0.4254], ["Te", "6c", 0, 0, 0.1309], ["Te", "6c", 0, 0, 0.2885]], "relaxed_in": "r²SCAN+rVV10", "starting_structure": "a calculated one, made by putting other elements into a structure from the Materials Project or the Crystallography Open Database and relaxing it with the learned potential PET-OMat"}, "ground_state": {"method": "r²SCAN+rVV10", "program": "dft", "energy_above_hull_meV_per_atom": 39, "magnetic_order": "none"}, "notes_on_the_results": {"notes": ["In so narrow a gap the coupling may have inverted the bands, which this calculation doesn't check.", "Without the coupling, the valence edge at Γ has three levels within 949 meV. With it, the second pair of levels there lies 742 meV lower than the first, and the third 1.27 eV lower. The closest fit to one threefold level has a split-off energy of 640 meV. That doesn't count as a value, since levels so far apart may be unrelated, and fit by chance.", "Without the coupling, the conduction edge at Γ has three levels within 257 meV. With it, the second pair of levels there lies 446 meV higher than the first, and the third 541 meV higher. The closest fit to one threefold level has a split-off energy of 434 meV. That doesn't count as a value, since without the coupling another level lies only 293 meV beyond them, and may be among those pairs."]}, "run_times": {"this_property": ["r²SCAN single point, 2 runs (7 atoms): 5 s (196 k-points) and 7 s (49 k-points) on 4 vCPUs.", "r²SCAN single point with band energies, 2 runs (7 atoms, 98 k-points): 4 s (bands at 3 k-points) and 18 s (bands at 88 k-points) on 4 vCPUs.", "r²SCAN+SOC single point with band energies (7 atoms, 100 k-points, with a search for the band edges over many further k-points): 14 s on 16 vCPUs (AMD EPYC).", "Together these used 6.0 vCPU-minutes."]}}